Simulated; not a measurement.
{"material": "amorphous Al₆₇Sc₃₃ oxide", "family": "amorphous high-κ oxides", "design": {"base": "Al", "second": "Sc", "second_percent": 33, "third": null, "third_percent": 0, "fourth": null, "fourth_percent": 0, "nitrogen": 0}, "nominal_atomic_percent": {"Al": 26.8, "O": 60.0, "Sc": 13.2}, "method": "One cell of this glass, which learned potentials quenched from the melt and DFT then relaxed. One cell's values scatter about the glass's. Springs kept the hot anions from pairing. So fast a quench leaves more disorder than a real glass has, and the composition may really crystallise or unmix. VASP then calculated the cells in r²SCAN+rVV10 at one k-point, without spin. A cell counts as relaxed if no force is over 0.15 eV/Å. A learned potential proposes how the ions follow a strain or a field, and directions in which it slides are pinned. That can leave one cell's modulus a fifth too high. The moduli are Voigt's averages, an upper bound. Neighbours are counted within 1.32 times the cation's usual distance to its three nearest anions, and their means are over the cations. The mean bond length averages each kind of bond's median. The formation energy is from the elements' crystals and molecules, whose runs had their own cutoff and k-meshes, with no correction. The electrons' responses are plain r²SCAN's. The spectrum is of independent electrons on a finer mesh, with the empty bands raised by HSE06's shift. Tauc's line is fitted where α is 30,000 to 200,000 per cm, and no gap is given where it ends well below the cells' lowest transitions. The index is at 633 nm, from ε∞ in a finite field, with that spectrum's dispersion.", "check_against_measurements": {"summary": "Against measurements on dense films and bulk glasses of oxides and oxynitrides, this method's mean error, and its root-mean-square error in a change, were: density 1% low and 5% (45 cases); Young's modulus 18% low and 21% (29 cases); index 1% high and 3% (34 cases); dielectric constant κ 3% low and 37% (76 cases); Tauc gap 13% low and 23% (31 cases, and 1 with no value). Over amorphous materials of all sorts, they were 1% high and 2% for 50 bond lengths, and 1% high and 13% for 53 coordination numbers. No formation energy or thermal conductivity was compared.", "properties": {"density": {"bar": "met", "least_change_taken_as_resolved": "12%"}, "Young's modulus": {"bar": "missed, with an error in a change of 21% (23% among films), against a bar of 11% and 64% for predicting no change", "least_change_taken_as_resolved": "26%"}, "refractive index": {"bar": "missed, with an error in a change of 4.1% among films, against a bar of 3.5% and 19% for predicting no change", "least_change_taken_as_resolved": "7%"}, "dielectric constant κ": {"bar": "missed, with an error in a change of 37% (45% among films), against a bar of 15% and 90% for predicting no change", "least_change_taken_as_resolved": "57%"}, "Tauc gap": {"bar": "missed, with an error in a change of 23%, against a bar of 9% and 39% for predicting no change", "least_change_taken_as_resolved": "26%"}, "mean bond length": {"bar": "missed, with an error in a change of 2.7% among films, against a bar of 2% and 22% for predicting no change", "least_change_taken_as_resolved": "4%"}, "mean coordination number": {"bar": "missed, with an error in a change of 13% (15% among films), against a bar of 10% and 69% for predicting no change", "least_change_taken_as_resolved": "17%"}}}, "atoms_in_the_cell": {"Al": 27, "O": 60, "Sc": 13}, "density_g_per_cm3": 3.38, "youngs_modulus_gpa": 155.685, "mean_coordination": 4.95, "mean_bond_length_angstrom": 1.924, "formation_energy_ev_per_atom": -3.416, "bulk_modulus_gpa": 122.601, "shear_modulus_gpa": 60.42, "failures": [], "structure_from_the_learned_potential": {"cubic_cell_side_angstrom": 10.374, "positions_angstrom": {"Al": [[4.753, 9.231, 2.207], [7.067, 8.532, 0.525], [1.472, 2.819, 8.794], [1.232, 6.6, 5.989], [4.564, 6.026, 1.845], [0.572, 3.844, 6.051], [3.266, 2.62, 6.168], [1.837, 6.075, 2.996], [9.042, 3.636, 0.26], [0.599, 9.018, 8.986], [8.757, 2.158, 7.417], [2.713, 8.625, 7.224], [6.343, 2.997, 5.607], [4.45, 8.272, 9.687], [7.112, 8.234, 3.556], [2.083, 8.774, 1.34], [0.533, 1.288, 0.695], [4.925, 1.877, 1.575], [6.053, 7.329, 6.986], [5.813, 5.79, 4.651], [8.677, 0.322, 9.888], [7.009, 4.079, 2.531], [6.599, 10.081, 8.216], [3.791, 7.811, 4.354], [10.021, 3.308, 3.44], [8.223, 0.811, 4.856], [8.422, 7.582, 8.652]], "O": [[5.12, 7.021, 8.45], [6.535, 1.315, 5.107], [0.915, 2.468, 4.831], [0.083, 2.739, 7.461], [9.145, 0.828, 6.316], [8.151, 9.729, 3.868], [0.736, 2.373, 2.207], [4.558, 6.884, 0.381], [2.209, 4.461, 9.032], [1.225, 9.535, 7.414], [1.587, 8.039, 10.103], [8.76, 1.956, 3.633], [3.207, 8.535, 2.823], [2.964, 5.302, 1.871], [9.989, 5.377, 10.36], [3.384, 2.374, 2.256], [9.552, 4.305, 4.935], [2.317, 6.911, 7.38], [2.212, 1.782, 10.211], [3.379, 1.24, 5.073], [3.471, 8.865, 5.724], [4.677, 6.425, 3.536], [2.328, 6.633, 4.591], [5.03, 1.917, 10.199], [7.657, 6.639, 7.396], [6.248, 9.065, 6.78], [2.516, 1.828, 7.62], [10.108, 7.58, 8.466], [6.188, 8.161, 1.977], [0.21, 5.445, 6.911], [0.928, 7.452, 2.268], [5.95, 9.294, 9.735], [8.642, 7.506, 2.762], [7.792, 1.321, 8.677], [0.046, 0.154, 9.685], [5.337, 0.934, 7.747], [0.243, 2.972, 10.109], [8.212, 9.326, 8.679], [7.174, 6.884, 4.789], [4.833, 3.378, 6.404], [7.536, 3.964, 9.757], [6.517, 4.224, 4.28], [7.51, 3.249, 6.887], [2.363, 4.165, 6.213], [8.889, 1.721, 0.741], [1.14, 10.246, 1.794], [3.705, 9.438, 0.643], [5.389, 8.908, 4.137], [8.173, 9.777, 0.944], [5.025, 4.399, 8.882], [6.45, 2.573, 2.049], [0.628, 4.842, 2.817], [7.718, 7.068, 10.187], [8.71, 4.204, 2.064], [6.058, 5.175, 1.581], [5.552, 0.378, 2.207], [3.624, 9.267, 8.491], [4.984, 6.213, 6.097], [0.824, 10.167, 4.523], [10.207, 7.41, 5.205]], "Sc": [[3.822, 5.197, 7.558], [6.193, 5.633, 9.884], [1.944, 1.189, 3.443], [3.73, 0.778, 9.213], [0.965, 6.088, 9.073], [5.005, 10.319, 5.629], [8.849, 6.019, 5.766], [6.15, 2.784, 8.697], [9.636, 6.127, 1.773], [10.149, 8.709, 3.582], [0.839, 0.764, 6.225], [7.643, 0.95, 2.196], [2.106, 3.537, 1.195]]}}, "structure_relaxed_by_dft": {"cubic_cell_side_angstrom": 10.375, "positions_angstrom": {"Al": [[4.754, 9.231, 2.222], [7.073, 8.537, 0.527], [1.475, 2.822, 8.802], [1.231, 6.591, 5.99], [4.568, 6.018, 1.842], [0.559, 3.844, 6.06], [3.251, 2.625, 6.149], [1.844, 6.064, 3.001], [9.049, 3.637, 0.266], [0.603, 9.021, 8.985], [8.752, 2.158, 7.422], [2.718, 8.623, 7.227], [6.338, 2.997, 5.597], [4.455, 8.278, 9.693], [7.113, 8.235, 3.557], [2.089, 8.769, 1.342], [0.542, 1.284, 0.692], [4.923, 1.88, 1.581], [6.053, 7.333, 6.987], [5.806, 5.791, 4.65], [8.685, 0.323, 9.892], [7.016, 4.086, 2.528], [6.606, 10.086, 8.221], [3.791, 7.807, 4.364], [10.028, 3.298, 3.451], [8.222, 0.808, 4.855], [8.432, 7.578, 8.649]], "O": [[5.128, 7.032, 8.455], [6.534, 1.314, 5.098], [0.914, 2.467, 4.841], [0.076, 2.739, 7.478], [9.143, 0.836, 6.316], [8.153, 9.724, 3.87], [0.729, 2.355, 2.222], [4.556, 6.883, 0.379], [2.213, 4.466, 9.019], [1.232, 9.533, 7.412], [1.578, 8.041, 10.112], [8.765, 1.952, 3.633], [3.198, 8.555, 2.843], [2.966, 5.303, 1.866], [9.989, 5.386, 10.36], [3.376, 2.373, 2.252], [9.554, 4.31, 4.93], [2.316, 6.909, 7.378], [2.213, 1.777, 10.211], [3.365, 1.23, 5.072], [3.475, 8.866, 5.729], [4.675, 6.429, 3.528], [2.333, 6.622, 4.597], [5.023, 1.922, 10.206], [7.655, 6.635, 7.399], [6.252, 9.069, 6.787], [2.518, 1.84, 7.616], [10.116, 7.584, 8.452], [6.193, 8.168, 1.977], [0.2, 5.447, 6.917], [0.932, 7.44, 2.272], [5.953, 9.3, 9.738], [8.64, 7.495, 2.767], [7.79, 1.314, 8.681], [0.052, 0.16, 9.678], [5.341, 0.938, 7.749], [0.263, 2.991, 10.133], [8.214, 9.322, 8.694], [7.168, 6.889, 4.791], [4.817, 3.386, 6.365], [7.543, 3.969, 9.756], [6.525, 4.231, 4.277], [7.499, 3.239, 6.886], [2.348, 4.17, 6.211], [8.893, 1.73, 0.733], [1.145, 10.243, 1.786], [3.712, 9.425, 0.652], [5.394, 8.904, 4.143], [8.182, 9.78, 0.95], [5.04, 4.407, 8.848], [6.451, 2.579, 2.049], [0.642, 4.821, 2.812], [7.722, 7.072, 10.186], [8.718, 4.201, 2.063], [6.062, 5.173, 1.57], [5.548, 0.38, 2.212], [3.62, 9.27, 8.499], [4.976, 6.229, 6.094], [0.807, 10.17, 4.516], [10.212, 7.403, 5.199]], "Sc": [[3.809, 5.189, 7.541], [6.192, 5.645, 9.871], [1.947, 1.171, 3.436], [3.729, 0.784, 9.203], [0.968, 6.089, 9.078], [5.006, 10.319, 5.633], [8.845, 6.023, 5.762], [6.155, 2.785, 8.714], [9.641, 6.123, 1.777], [10.148, 8.705, 3.58], [0.837, 0.762, 6.222], [7.64, 0.955, 2.195], [2.081, 3.545, 1.215]]}}, "run_times": ["melt and quench on the learned potential PET-MAD-S 1.6 (with VASP's single points, to correct its pressure), 6 runs (100 atoms): 3,730 to 7,306 s each on 4 vCPUs (AMD EPYC, Intel Xeon).", "r²SCAN+rVV10 relaxation in VASP, 6 runs (100 atoms): 215 to 425 s each on 16 vCPUs (AMD EPYC, Intel Xeon).", "r²SCAN response to a field in VASP, 4 runs (100 atoms): 687 to 731 s each on 16 vCPUs (Intel Xeon).", "r²SCAN+rVV10 force constants in VASP, 4 runs (100 atoms): 423 to 716 s each on 16 vCPUs (AMD EPYC, Intel Xeon).", "r²SCAN+rVV10 elastic constants in VASP, 6 runs (100 atoms): 694 to 1,224 s each on 16 vCPUs (AMD EPYC, Intel Xeon).", "HSE06 levels in VASP, 4 runs (100 atoms): 109 to 946 s each on 16 vCPUs (AMD EPYC, Intel Xeon).", "r²SCAN optical spectrum in VASP, 4 runs (100 atoms): 476 to 707 s each on 16 vCPUs (AMD EPYC, Intel Xeon)."]}